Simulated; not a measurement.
{"formula": "K2B4O5(OH)4·H2O", "space_group": "P-1", "property": "band gap under pressure", "method": {"name": "r²SCAN, from cells of slightly less and more volume with the shape and atoms relaxed, at 0 K", "program": "dft", "known_error": "In our tests of r²SCAN on nine mostly stiff crystals without moments, the gap's dE/d ln V was on average 1.0 eV from the measured one and its dE/dP 7 meV per GPa, though a soft crystal's error per GPa can be many times that."}, "notes": ["The remaining notes are on the crystal's structure and ground state.", "The gap in r²SCAN is typically 20 to 30% too narrow, by our tests."], "structure": {"cell": {"a": 7.136, "b": 7.817, "c": 8.952, "alpha": 68.41, "beta": 87.21, "gamma": 74.48}, "sites": [["K", "2i", 0.0923, 0.1206, 0.2012], ["K", "2i", 0.2058, 0.5947, 0.1979], ["H", "2i", 0.0989, 0.7661, 0.505], ["H", "2i", 0.3502, 0.6601, 0.8337], ["H", "2i", 0.3676, 0.9196, 0.0624], ["H", "2i", 0.3662, 0.6426, 0.5208], ["H", "2i", 0.4415, 0.2219, 0.3579], ["H", "2i", 0.4933, 0.1082, 0.2395], ["B", "2i", 0.1528, 0.2332, 0.5693], ["B", "2i", 0.2616, 0.1152, 0.8528], ["B", "2i", 0.2917, 0.4335, 0.8254], ["B", "2i", 0.4625, 0.2655, 0.6496], ["O", "2i", 0.0202, 0.2624, 0.4482], ["O", "2i", 0.1171, 0.1437, 0.7257], ["O", "2i", 0.2047, 0.2902, 0.8969], ["O", "2i", 0.2561, 0.9469, 0.9896], ["O", "2i", 0.2586, 0.582, 0.8804], ["O", "2i", 0.3137, 0.2974, 0.5229], ["O", "2i", 0.3475, 0.7518, 0.4183], ["O", "2i", 0.4123, 0.4344, 0.7007], ["O", "2i", 0.4577, 0.0978, 0.7891], ["O", "2i", 0.4556, 0.2373, 0.2453]], "relaxed_in": "r²SCAN", "starting_structure": "a measured one from the Crystallography Open Database"}, "values": {"gap_slope_with_pressure_meV_per_GPa": 120, "gap_slope_with_log_volume_eV": -4.0, "least_direct_gap_slope_with_log_volume_eV": -4.19, "hydrostatic_bulk_modulus_GPa": 33.3}, "ground_state": {"method": "r²SCAN", "program": "dft", "energy_above_hull_meV_per_atom": 0, "band_gap_eV": 5.92, "magnetic_order": "none"}, "notes_on_the_results": {"notes": ["With 2% less and more volume (steps of 0.02 in ln V), and the shape and atoms relaxed, the pressure changes by +0.71 and −0.62 GPa, which is a bulk modulus of 33.3 GPa. Each 1% of volume changes a by 0.28%, b by 0.35% and c by 0.33%, and the angles too.", "The r²SCAN gap changes by +80 meV when squeezed and by −80 meV when stretched, so dE/d ln V is −4.00 eV and dE/dP is 120.1 meV per GPa.", "The least direct gap changes by +84 meV when squeezed and by −84 meV when stretched, so its dE/d ln V is −4.19 eV and its dE/dP is 125.7 meV per GPa."]}, "run_times": {"this_property": ["r²SCAN relaxation in a fixed cell, 9 runs (44 atoms, 96 k-points): from 27 s (3 steps) to 83 s (8 steps) on 16 vCPUs, summing to 8.2 min.", "r²SCAN single point with band energies, 3 runs (44 atoms, 24 k-points, bands at 53 k-points): 16 to 19 s each on 16 vCPUs (AMD EPYC), summing to 52 s.", "Together these used 2.4 vCPU-hours."]}}